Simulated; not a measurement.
{"formula": "YN", "space_group": "Fm-3m", "property": "relaxed structure and ground state", "method": {"name": "SCAN", "program": "VASP 6.6.1", "in_general": "The crystal is relaxed with density functional theory in VASP, a plane-wave PAW code, using SCAN, a meta-GGA functional, with spin. DFT starts from a learned potential's guess (PET-MAD or PET-OMat) where that lies near the starting structure, and from the starting structure too where the guess goes far. A few collinear magnetic orders are tried wherever a moment survives, and the relaxation keeps the starting symmetry unless such an order lowers it. All this is at 0 K, for perfectly ordered crystals, without zero-point energy, spin–orbit coupling, a Hubbard U or long-range dispersion forces. VASP gives the energies, forces and stresses, and our own optimiser moves the atoms and the cell, with the stress corrected for the finite cutoff."}, "structure": {"cell": {"a": 4.887}, "sites": [["Y", "4a", 0, 0, 0], ["N", "4b", 0.5, 0.5, 0.5]], "relaxed_in": "SCAN", "starting_structure": "a measured one from the Crystallography Open Database", "before_relaxation": {"space_group": "Fm-3m", "cell": {"a": 4.894}, "sites": [["Y", "4a", 0, 0, 0], ["N", "4b", 0.5, 0.5, 0.5]]}}, "values": {"volume_Å3_per_atom": 14.59, "density_g_per_cm3": 5.86, "formation_energy_eV_per_atom": -1.975, "band_gap_eV": 0.58, "least_direct_gap_eV": 0.99, "magnetic_order": "none"}, "measured": ["Measured at an unlisted temperature: a = 4.894 Å (High Temperatures-High Pressures 22, 453, 1990; COD 1538753). The relaxed volume is 0.4% smaller."], "notes_on_the_results": {"notes": ["Relaxed YN: space group Fm-3m, 2 atoms in the primitive cell, 14.59 Å³ per atom, 5.86 g/cm³", "Neighbours: Y has 6 N at 2.44 Å and 12 Y at 3.46 Å [YN₆ octahedron]. N has 6 Y at 2.44 Å.", "Formation energy: −1.975 eV per atom, from hcp Y (space group P6_3/mmc, ferromagnetic in SCAN, unlike the real metal) and N₂ molecules.", "Magnetism: no moments survive from a start with parallel spins.", "Band gap (SCAN): 0.58 eV, indirect, from Γ to X. The least direct gap is 0.99 eV, at X."]}, "run_times": {"this_calculation": ["VASP, SCAN single point, 3 runs (2 atoms): from 32 s (9×9×9 k-mesh) to 46 s (6×6×6 k-mesh, spin-polarised, light settings) on 4 vCPUs (Intel Xeon), summing to 2.0 min.", "The learned potential PET-OMat, finite-difference Hessian to precondition DFT's relaxation (2 atoms): 8 s on 4 vCPUs (AMD EPYC).", "VASP, SCAN relaxation (2 atoms, 7×7×7 k-mesh, 3 steps): 1.7 min on 4 vCPUs (Intel Xeon).", "VASP, SCAN single point with band energies (2 atoms, 9×9×9 k-mesh, bands at 151 k-points): 97 s on 4 vCPUs (Intel Xeon).", "Together these used 22 vCPU-minutes."]}}